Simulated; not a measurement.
{"formula": "ZrN", "space_group": "Fm-3m", "property": "dilute substitutional solute", "of": {"solute": "Cu"}, "method": {"name": "r²SCAN supercell, relaxed in a fixed cell and corrected for its strain", "program": "dft", "known_error": "In pure non-magnetic metals, plain r²SCAN missed 22 measured heats of solution by 0.13 eV on average and up to 0.5, 32 changes of volume by 0.6 Å³ and up to 3.8, with transition metals' the worst, and 18 bindings with a vacancy by 0.07 eV and up to 0.2, and all three heats at saturation were 0.3 to 0.7 eV too high; no compound was checked."}, "notes": ["One atom of Cu took the place of one of Zr or N in a supercell of 54 atoms that repeats every 9.7 Å, and the atoms were relaxed in the fixed cell. Each of two unlike sites was calculated.", "The remaining notes are on the crystal's structure and ground state.", "A real form can lie above another if it is made at high pressure or temperature. DFT can also misrank two forms, as r²SCAN puts rutile above anatase, and hcp Co above bcc."], "structure": {"cell": {"a": 4.586}, "sites": [["Zr", "4a", 0, 0, 0], ["N", "4b", 0.5, 0.5, 0.5]], "relaxed_in": "r²SCAN", "starting_structure": "a measured one from the Crystallography Open Database"}, "values": {"replaces": "Zr", "heat_of_solution_from_its_element_eV": 1.29, "chemical_potential_of_the_replaced_atom_for_that_heat_from_its_element_eV": -2.72, "heat_of_solution_at_saturation_eV": 1.29, "change_of_volume_Å3_per_solute_atom": -1.2, "strongest_binding_with_a_neighbouring_vacancy_that_is_not_rare_at_that_chemical_potential_eV": 0.3, "that_vacancy_is_of": "Zr"}, "ground_state": {"method": "r²SCAN", "program": "dft", "energy_above_hull_meV_per_atom": 16, "magnetic_order": "none"}, "notes_on_the_results": {"notes": ["Its heat of solution on Zr is 1.29 eV, counted from fcc Cu (space group Fm-3m). That is for the growth of the host that favours the solute most, with a chemical potential, counted from the element at 0 K, of −2.72 eV for Zr, in equilibrium with solid Zr₇N₈ from OQMD. The heat would be 2.37 eV on N, in the growth that favours each. So those differences needn't be site preferences. The Cu prefers the site of Zr to that of N by 3.35 eV where the host is grown poorest in Zr, and the site of N to that of Zr by 1.20 eV where it is poorest in N. None of the compounds of Cu that were calculated would form first in that growth, so the heat at saturation is the same. The higher the heat at saturation, the less dissolves.", "With the Cu on Zr, relaxing moves the nearest atoms: 6 N by 0.06 Å outwards. The Cu ends 0.50 Å off the site, and as nearest neighbours has 6 N at 2.10 to 2.68 Å. By the cell's stress and the host's bulk modulus, each atom of Cu would shrink the crystal by 1.2 Å³, or 10% of a mean atom's volume. The Cu has next to no moment.", "On N the Cu would change the volume by +11.1 Å³, and has 6 Zr at 2.41 Å.", "Its binding energy with a vacancy of Zr at 3.24 Å is 0.30 eV, so they attract. There the Cu, which is on Zr, moves 1.62 Å towards the empty site, which is 50% of the way. With other neighbours it is 0.87 eV for N at 2.29 Å. Each is counted from the solute and the vacancy in cells of their own, with every cell corrected for its strain. With the vacancy of N at 2.29 Å, the Cu has gone 35% of the way to that site, and the pair might part more easily by leaving it there. A lone vacancy takes −0.16 eV on Zr and 2.48 eV on N, in the growth for which the heat of solution is given. With a cost under zero, by these energies the host would lose many such atoms in that growth, and a vacancy is rare only by comparison. The vacancies' order may differ at other chemical potentials. No other form of a vacancy was sought, such as one in which another element's atom has moved in or two neighbours have bonded, and that can be much cheaper. A kind that takes over 0.3 eV more than the cheapest is rare, and its binding doesn't count.", "No site between the atoms was calculated. Each cell was relaxed again after the Cu, or a lone vacancy's neighbour, had been pushed 0.3 Å off its place, so that no symmetry could hold it. That lowered the cell's energy by 0.08 eV for the lone Cu on Zr, and the results above are for that form. A lower form may still have been missed. Zero-point motion and the entropy of vibrations are left out.", "The remaining notes are on the crystal's structure and ground state.", "The crystal lies 16 meV per atom above another structure of this formula, one from our own calculations in space group P6_3/mmc."]}, "run_times": {"this_property": ["Choice of a supercell: 4 s on 16 vCPUs (AMD EPYC).", "r²SCAN single point, 6 runs: from 5 s (2 atoms, 18×18×18 k-mesh) to 4.7 min (54 atoms, 3×3×3 k-mesh, spin-polarised) on 4 vCPUs, summing to 11 min.", "r²SCAN single point, 13 runs: from 11 s (54 atoms, 3×3×3 k-mesh, spin-polarised) to 9.9 min (54 atoms, 6×6×6 k-mesh) on 16 vCPUs, summing to 19 min.", "r²SCAN relaxation in a fixed cell, 19 runs (3×3×3 k-mesh): from 7 s (54 atoms, 4 steps) to 2.1 min (54 atoms, 5 steps) on 16 vCPUs, summing to 14 min.", "Together these used 9.5 vCPU-hours.", "Its runs, timed or not, include those on the perfect crystal, but not any shared ones behind its elements' energies and its competing phases."]}}